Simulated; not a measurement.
{"formula": "RhPt2Cu", "space_group": "P4/mmm", "property": "magnetic ground state among collinear orders", "method": {"name": "r²SCAN", "program": "dft", "known_error": "On metals with no moment on V to Ni or in an f shell in our tests, it told rightly whether a magnet has a net moment or is an antiferromagnet in 4 of 7, gave moments to 7 of 18 that have no magnetic order, and made weak magnets' moments several times too large. Its competing phases and elements may have used any of our builds. Put on one zero, their energies agreed within 0.13 meV per atom in nine of ten, but about one magnetic run in fifty ended in another state."}, "notes": ["The moments are spins alone, and a site's is that within a sphere whose radius is about 0.4 of its atom's shortest bond.", "The values with spin–orbit coupling rest on a further run, with no atom moved and the spins started along c. All the others leave it out.", "The magnetic orders were compared without spin–orbit coupling, which is strong on Rh, and can change which is lowest.", "r²SCAN can give a metal moments that are too large, or that the real one lacks, and can choose the wrong order."], "caution": "Some of these results are doubtful; see the notes after them.", "structure": {"cell": {"a": 2.741, "c": 7.498}, "sites": [["Rh", "1a", 0, 0, 0], ["Pt", "2h", 0.5, 0.5, 0.2591], ["Cu", "1b", 0, 0, 0.5]], "relaxed_in": "r²SCAN", "starting_structure": "a calculated one from the Alexandria database"}, "values": {"magnetic_order": "ferromagnetic", "kind_of_order_is_decided_in_this_method": true, "net_moment_μB_per_formula_unit": 1.83, "magnetisation_T": 0.38, "site_moments_μB": {"Rh": 1.11, "Pt": 0.35, "Cu": 0.08}, "spin_polarisation_at_fermi_level_percent": -8, "with_spin_orbit": {"sizes_of_spin_moments_μB": {"Rh": 1.02, "Pt": 0.32}, "net_spin_moment_μB_per_formula_unit": 1.67}, "without_it_on_the_same_k_points": {"sizes_of_spin_moments_μB": {"Rh": 1.11, "Pt": 0.35}, "net_spin_moment_μB_per_formula_unit": 1.84}, "list_of_orders": [{"order": "parallel spins", "energy_meV_per_magnetic_atom": 0}, {"order": "spins opposed in none of the Rh–Rh pairs at 2.74 Å and half at 7.51 Å", "energy_meV_per_magnetic_atom": 9.2}, {"order": "spins opposed in none of the Rh–Rh pairs at 2.74 Å and all at 7.51 Å", "energy_meV_per_magnetic_atom": 19.8}, {"order": "spins opposed in 1/4 of the Rh–Rh pairs at 2.74 Å and none at 7.51 Å (0.8 μB on Rh)", "energy_meV_per_magnetic_atom": 68}, {"order": "spins opposed in all of the Rh–Rh pairs at 2.74 Å and all at 7.51 Å (0.4 μB on Rh)", "energy_meV_per_magnetic_atom": 85}]}, "ground_state": {"method": "r²SCAN", "program": "dft", "energy_above_hull_meV_per_atom": 22}, "notes_on_the_results": {"notes": ["By their coarse meshes of k-points, the list's energies can be several meV off.", "The polarisation is averaged over about 0.1 eV, and is negative since it favours the minority spin.", "The crystal lies 22 meV per atom above another structure of this formula, one from Alexandria in space group Cmmm.", "This is the lowest state found from 12 collinear starts. The list's distances and energies, per Rh, are from rougher runs with fewer k-points, on the structure relaxed from parallel spins. With the two compared states relaxed and with the full k-points, the best other state of short period (spins opposed in none of the pairs at 2.74 Å and all at 7.51 Å) lies 24 meV per Rh higher. An order that turns over less often, as with two layers up and two down, or unevenly, as with one spin in four, lies closer to parallel spins, at +14.6 meV per Rh with the full k-points, but isn't counted as the best other state. The list leaves out further states, from +86 up."]}}